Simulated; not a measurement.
{"formula": "SrYCr2O8", "space_group": "F222", "property": "band gap and magnetic moments under pressure", "method": {"name": "r²SCAN+U (U = 1 eV on Cr), from cells of slightly less and more volume with the shape and atoms relaxed, at 0 K", "program": "dft", "known_error": "In our tests of r²SCAN on nine mostly stiff crystals without moments, the gap's dE/d ln V was on average 1.0 eV from the measured one and its dE/dP 7 meV per GPa, though a soft crystal's error per GPa can be many times that, and those tests say nothing of a magnet's slopes."}, "notes": ["The remaining notes are on the crystal's structure and ground state.", "r²SCAN+U can choose the wrong magnetic order, or give one to a crystal that really has none.", "With a U, an order of the d orbitals can distort a crystal far more than it really does."], "caution": "Some of these results are doubtful; see the notes after them.", "structure": {"cell": {"a": 6.352, "b": 10.223, "c": 10.354}, "sites": [["Sr", "4a", 0, 0, 0], ["Y", "4c", 0.25, 0.25, 0.25], ["Cr", "4b", 0, 0, 0.5], ["Cr", "4d", 0.25, 0.25, 0.75], ["O", "16k", 0.0855, 0.1632, 0.8364], ["O", "16k", 0.158, 0.0928, 0.404]], "relaxed_in": "r²SCAN+U (U = 1 eV on Cr)", "starting_structure": "a calculated one from the Alexandria database"}, "values": {"gap_slope_with_pressure_meV_per_GPa": 2.9, "gap_slope_with_log_volume_eV": -0.31, "least_direct_gap_slope_with_log_volume_eV": 0.03, "log_moment_slope_with_log_volume": 0.22, "hydrostatic_bulk_modulus_GPa": 106}, "ground_state": {"method": "r²SCAN+U", "program": "dft", "energy_above_hull_meV_per_atom": 54, "band_gap_eV": 0.11, "magnetic_order": "ferromagnetic", "kind_of_order_is_decided_in_this_method": false}, "notes_on_the_results": {"notes": ["With 1% less and more volume (steps of 0.01 in ln V), and the shape and atoms relaxed, in the same magnetic order, the pressure changes by +1.08 and −1.03 GPa, which is a bulk modulus of 106 GPa. Each 1% of volume changes a by 0.23%, b by 0.45% and c by 0.32%.", "The r²SCAN+U gap changes by +3 meV when squeezed and by −3 meV when stretched, so dE/d ln V is −0.31 eV and dE/dP is 2.9 meV per GPa.", "The least direct gap changes by 0 meV when squeezed and by 0 meV when stretched, so its dE/d ln V is 0.03 eV and its dE/dP is −0.3 meV per GPa.", "The integral of the spin density's size, which is 0.11 μB per atom, changes by −0.22% when squeezed and by +0.23% when stretched, so d ln m/d ln V is 0.22. The net moment doesn't change.", "A slope of under 1 eV in the volume is within the method's error, so even its sign is unsure.", "The remaining notes are on the crystal's structure and ground state.", "The crystal's structure is within 0.1 Å of space group I-4m2.", "The crystal's relaxation began in space group I-4m2 with 12 atoms in the primitive cell, and didn't keep that symmetry.", "The magnetic order is undecided, since the lowest states are too close to rank with confidence.", "In our tests on oxides of tetravalent or pentavalent Cr, so narrow a gap in r²SCAN with a U was typically a quarter of HSE06's. So it may be several times too narrow, though the only one that we could set against measurement was too wide."]}, "run_times": {"this_property": ["r²SCAN+U relaxation in a fixed cell, 6 runs (12 atoms, 6×6×6 k-mesh, spin-polarised): from 11 s (1 step) to 54 s (4 steps) on 16 vCPUs, summing to 2.9 min.", "r²SCAN+U single point with band energies, 3 runs (12 atoms, 6×6×6 k-mesh, bands at 151 k-points, spin-polarised): 18 to 50 s each on 16 vCPUs, summing to 1.9 min.", "Together these used 76 vCPU-minutes."]}}